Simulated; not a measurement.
{"formula": "CuMgAuO4", "space_group": "Imma", "property": "electronic permittivity and Born charges", "method": {"name": "HSE06 perturbation theory, with the ions held, on the structure from r²SCAN", "program": "dft", "known_error": "In our tests of HSE06 on 19 crystals without moments, the electronic permittivity was typically 2% from the measured one, and at worst 35% too low."}, "notes": ["The indices and the reflectance, at normal incidence, hold well below the gap and above the vibrations, and the polarisability is by Clausius and Mossotti's relation. A single permittivity is a mean over directions, and the single index and the reflectance follow from the mean electronic permittivity. The principal indices are listed lowest first, and the birefringence is their spread.", "Tensors have x along a and y in the plane of a and b, and a Born tensor is that of the atom at its site's listed position, with a row for each direction of the field. An element's sites are numbered in the structure's order.", "The structure's stability wasn't tested in HSE06.", "The values leave out spin–orbit coupling.", "The remaining notes are on the crystal's structure and ground state.", "r²SCAN binds monovalent Cu in oxides too weakly against divalent Cu and the metal, by about 0.1 eV for each Cu atom in our test against measurement. So it makes Cu₂O unstable against CuO and Cu, though the real one is stable.", "r²SCAN puts Cu's and Ag's filled d levels too high, so such a compound's gap is typically 0.8 to 1.5 eV too narrow, and can close."], "caution": "Some of these results are doubtful; see the notes after them.", "values": {"electronic_permittivity": 4.42, "refractive_index": 2.1, "principal_refractive_indices": [1.681, 2.217, 2.349], "birefringence": 0.668, "reflectance_below_the_gap": 0.126, "electronic_polarisability_Å3_per_formula_unit": 11.9, "electronic_permittivity_tensor": [[5.52, 0, 0], [0, 4.91, 0], [0, 0, 2.83]], "born_charges_e": [{"site": "Cu", "mean": 2.16, "tensor": [[4.42, 0, -0.56], [0, 1.09, 0], [0, 0, 0.97]]}, {"site": "Mg", "mean": 2.29, "tensor": [[2.26, 0, 0], [0, 2.44, 0], [0, 0, 2.17]]}, {"site": "Au", "mean": 2.21, "tensor": [[1.56, 0, 0], [0, 4.33, -1.12], [0, -0.48, 0.75]]}, {"site": "O1", "mean": -1.66, "tensor": [[-2.55, 0, 0], [0, -1.39, 0.31], [0, 0.25, -1.05]]}, {"site": "O2", "mean": -1.67, "tensor": [[-1.57, 0, 0.57], [0, -2.54, 0], [0.37, 0, -0.89]]}]}, "structure": {"cell": {"a": 5.453, "b": 5.789, "c": 11.821}, "sites": [["Cu", "4c", 0.25, 0.25, 0.25], ["Mg", "4e", 0, 0.25, 0.6434], ["Au", "4a", 0, 0, 0], ["O", "8h", 0, 0.0401, 0.2646], ["O", "8i", 0.2376, 0.25, 0.9671]], "relaxed_in": "r²SCAN", "starting_structure": "a calculated one from the Alexandria database"}, "ground_state": {"method": "r²SCAN", "program": "dft", "energy_above_hull_meV_per_atom": 93, "magnetic_order": "none"}, "notes_on_the_results": {"notes": ["Where the gap without exact exchange is narrow or closed, as it is here, HSE06's electronic permittivity can be far off."]}, "run_times": {"this_property": ["HSE06 single point (14 atoms, 48 k-points): 14 s on 16 vCPUs (AMD EPYC).", "HSE06 DFPT permittivity and Born charges with their ground state (14 atoms, 48 k-points, further k-points of its own for the field's response): 64 s on 16 vCPUs (AMD EPYC).", "Together these used 21 vCPU-minutes."]}}